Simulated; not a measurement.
{"formula": "Na2TbMoO4(PO4)", "space_group": "Ibca", "property": "relaxed structure and formation energy", "method": {"name": "r²SCAN", "program": "our DFT code", "known_error": "On compounds of trivalent lanthanides with 4f in the core in our tests, it missed measured volumes by 1.5% and five formation enthalpies by 0.1 eV per atom on average. Its competing phases and elements may have used any of our builds. Put on one zero, their energies agreed within 0.13 meV per atom in nine of ten, but about one magnetic run in fifty ended in another state."}, "notes": ["A learned potential took the relaxation's first steps, and DFT finished it. No distortion of lower symmetry was looked for, except any that an order of spins or orbitals brings, so the crystal may be unstable against one.", "The hull is built from a list of measured and predicted phases of these elements, in the same method. Most of those were relaxed by a learned potential and then loosely by DFT, which in a few left the potential's cell as it was.", "A label such as O1 counts that element's sites, in the structure's order.", "Our list of phases has no other structure of this formula, so none was compared.", "Tb is calculated as trivalent, with its 4f electrons held in the core, so their moment and levels are left out. Its PAW file is pslibrary's, regenerated with an added f projector that was set by agreement with VASP.", "Holding 4f in the core leaves false steps in formation energy from one lanthanide to the next. In our tests against measurement, and relative to La₂O₃, the sesquioxides in plain r²SCAN are bound too weakly by 0.4 eV for each Pr, 0.25 for Nd and 0.1 for Sm, and too strongly by up to 0.1 for Tb to Er and 0.2 for Tm. Gd's and Lu's, with 4f in the valence, are 0.15 and 0.2 too weak on that scale. The steps are smaller in alloys. The energy above the hull mostly cancels these steps. A frozen 4f shell overstates the lanthanides' contraction. In our r²SCAN tests against measured cells, insulators' volumes were typically 2% too large with Pr or Nd and 1 to 2% too small with Dy to Tm, against 0.5% too large with Y, La or Lu. Tb's filled 4f level can really lie above the anions' bands, and narrow the gap greatly. Tb₂O₃'s measured optical gap is 3.8 eV (quoted by Gillen et al., arXiv:1208.0503), while in our test HSE06 gave 5.1 with Tb's 4f shell frozen.", "The gap in r²SCAN is usually too narrow, unless a real 4f level lies inside it."], "structure": {"cell": {"a": 6.921, "b": 12.119, "c": 17.91}, "sites": [["Na", "16f", 0.0096, 0.0498, 0.154], ["Tb", "8d", 0.25, 0.3209, 0], ["Mo", "8e", 0, 0.25, 0.3205], ["P", "8d", 0.25, 0.0684, 0], ["O", "16f", 0.0365, 0.1301, 0.7673], ["O", "16f", 0.0757, 0.1471, 0.0077], ["O", "16f", 0.2077, 0.2282, 0.3774], ["O", "16f", 0.238, 0.0072, 0.5687]], "relaxed_in": "r²SCAN", "before_relaxation": {"source": "a calculated one from the Materials Project", "space_group": "Ibca", "cell": {"a": 7.013, "b": 12.267, "c": 18.113}, "sites": [["Na", "16f", 0.0105, 0.0431, 0.1548], ["Tb", "8d", 0.25, 0.3217, 0], ["Mo", "8e", 0, 0.25, 0.3201], ["P", "8d", 0.25, 0.0693, 0], ["O", "16f", 0.0372, 0.1293, 0.7667], ["O", "16f", 0.0763, 0.1478, 0.0075], ["O", "16f", 0.2065, 0.2268, 0.3779], ["O", "16f", 0.2379, 0.0065, 0.5684]]}}, "values": {"formation_energy_eV_per_atom": -2.713, "energy_above_hull_meV_per_atom": 23, "band_gap_eV": 4.65, "gap_is_direct": true, "least_direct_gap_eV": 4.65, "density_g_per_cm3": 4.07, "volume_Å3_per_atom": 14.44, "magnetic_order_without_4f_moments": "none", "dimensions_of_bonding": 3, "is_polar": false, "nearest_neighbours_Å": {"P–O": 1.54, "Mo–O": 1.76, "Na–O": 2.27, "Tb–O": 2.29}, "neighbours": {"Na": "6 O at 2.27 to 3.06 Å [1 more O at 3.37 Å]", "Tb": "8 O (4 at 2.29, 2 at 2.42 and 2 at 2.43 Å)", "Mo": "4 O (2 at 1.76 and 2 at 1.78 Å) [MoO₄ tetrahedron, angles 108 to 114°]", "P": "4 O at 1.54 Å", "O1": "1 Mo at 1.76 Å and 2 Na at 2.27 and 2.62 Å", "O2": "1 P at 1.54 Å, 2 Tb at 2.29 and 2.43 Å and 1 Na at 2.91 Å", "O3": "1 Mo at 1.78 Å, 1 Tb at 2.29 Å and 1 Na at 3.06 Å", "O4": "1 P at 1.54 Å, 2 Na at 2.35 and 2.42 Å and 1 Tb at 2.42 Å"}, "shortest_distances_of_other_pairs_Å": {"Na–P": 3.23, "Na–Na": 3.64, "Na–Tb": 3.65, "Na–Mo": 3.66, "Tb–Mo": 3.75, "Tb–Tb": 3.86}, "lowest_mixture_of_other_formulas": [{"formula": "Na2MoO4", "space_group": "Fd-3m", "share_of_atoms": 0.538, "formation_energy_eV_per_atom": -2.239, "structure_is_from": "the Materials Project"}, {"formula": "TbPO4", "space_group": "I4_1/amd", "share_of_atoms": 0.462, "formation_energy_eV_per_atom": -3.314, "structure_is_from": "the Materials Project"}], "energy_above_that_mixture_meV_per_atom": 23}, "notes_on_the_results": {"notes": ["Through its 6 O, Na shares a face with 1 Tb, edges with 1 Na and 1 P, and corners with 2 Na (Na–O–Na 100°), 2 Tb, 3 Mo and 1 P. Through its 8 O, Tb shares faces with 2 Na, edges with 2 Tb and 2 P, and corners with 4 Na, 2 Mo and 2 P. Through its 4 O, Mo shares corners with 6 Na and 2 Tb. Through its 4 O, P shares edges with 2 Na and 2 Tb, and corners with 2 Na and 2 Tb.", "The formation energy is relative to bcc Na, hcp Tb (taken without spin, though weak 5d moments would lower that metal by about 20 meV per atom in r²SCAN with 4f frozen), bcc Mo, black P (measured enthalpies usually start from red P or else from white P, which lies higher) and O₂ molecules.", "The relaxed crystal is itself among the listed phases, one from the Materials Project, and the Materials Project or the COD lists a sample in its space group.", "No moments survive from a start with parallel spins.", "The band gap is direct, at the zone-boundary point k = (0, 0, 1). Here k is in the reciprocal axes of the conventional cell."]}, "run_times": {"relaxation_and_ground_state": ["The learned potential PET-OMat, first guess at the structure, which DFT may not use (52 atoms): 12 s on 4 vCPUs (AMD EPYC).", "Our DFT code, r²SCAN single point, 2 runs (52 atoms): 14 s (16 k-points, spin-polarised) and 19 s (72 k-points) on 16 vCPUs (AMD EPYC).", "Our DFT code, r²SCAN relaxation (52 atoms, 16 k-points, 6 steps): 18 s on 16 vCPUs (AMD EPYC).", "Our DFT code, r²SCAN single point with band energies, 2 runs (52 atoms, 16 k-points): 11 s (bands at 4 k-points) and 23 s (bands at 36 k-points) on 16 vCPUs (AMD EPYC).", "Together these used 23 vCPU-minutes."]}}